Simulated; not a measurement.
{"material": "amorphous Si₇₀Zr₁₈B₁₂ oxynitride with 68% N", "family": "silicate glasses and oxynitrides", "design": {"base": "Si", "second": "B", "second_percent": 12, "third": "Zr", "third_percent": 18, "fourth": null, "fourth_percent": 0, "nitrogen": 68}, "nominal_atomic_percent": {"B": 4.9, "N": 40.22, "O": 18.93, "Si": 28.6, "Zr": 7.35}, "method": "One cell of this glass, which learned potentials quenched from the melt and DFT then relaxed. One cell's values scatter about the glass's. Springs kept the hot anions from pairing. So fast a quench leaves more disorder than a real glass has, and the composition may really crystallise or unmix. VASP then calculated the cells in r²SCAN+rVV10 at one k-point, without spin. A cell counts as relaxed if no force is over 0.15 eV/Å. A learned potential proposes how the ions follow a strain or a field, and directions in which it slides are pinned. That can leave one cell's modulus a fifth too high. The moduli are Voigt's averages, an upper bound. Neighbours are counted within 1.32 times the cation's usual distance to its three nearest anions, and their means are over the cations. The mean bond length averages each kind of bond's median. The formation energy is from the elements' crystals and molecules, whose runs had their own cutoff and k-meshes, with no correction. The electrons' responses are plain r²SCAN's. The spectrum is of independent electrons on a finer mesh, with the empty bands raised by HSE06's shift. Tauc's line is fitted where α is 30,000 to 200,000 per cm, and no gap is given where it ends well below the cells' lowest transitions. The index is at 633 nm, from ε∞ in a finite field, with that spectrum's dispersion.", "check_against_measurements": {"summary": "Against measurements on dense films and bulk glasses of oxides and oxynitrides, this method's mean error, and its root-mean-square error in a change, were: density 1% low and 5% (45 cases); Young's modulus 18% low and 21% (29 cases); index 1% high and 3% (34 cases); dielectric constant κ 3% low and 37% (76 cases); Tauc gap 13% low and 23% (31 cases, and 1 with no value). Over amorphous materials of all sorts, they were 1% high and 2% for 50 bond lengths, and 1% high and 13% for 53 coordination numbers. No formation energy or thermal conductivity was compared.", "properties": {"density": {"bar": "met", "least_change_taken_as_resolved": "12%"}, "Young's modulus": {"bar": "missed, with an error in a change of 21% (23% among films), against a bar of 11% and 64% for predicting no change", "least_change_taken_as_resolved": "26%"}, "refractive index": {"bar": "missed, with an error in a change of 4.1% among films, against a bar of 3.5% and 19% for predicting no change", "least_change_taken_as_resolved": "7%"}, "dielectric constant κ": {"bar": "missed, with an error in a change of 37% (45% among films), against a bar of 15% and 90% for predicting no change", "least_change_taken_as_resolved": "45%"}, "Tauc gap": {"bar": "missed, with an error in a change of 23%, against a bar of 9% and 39% for predicting no change", "least_change_taken_as_resolved": "26%"}, "mean bond length": {"bar": "missed, with an error in a change of 2.7% among films, against a bar of 2% and 22% for predicting no change", "least_change_taken_as_resolved": "4%"}, "mean coordination number": {"bar": "missed, with an error in a change of 13% (15% among films), against a bar of 10% and 69% for predicting no change", "least_change_taken_as_resolved": "17%"}}}, "caution": "Some of these results are doubtful; see the notes after them.", "atoms_in_the_cell": {"B": 5, "N": 39, "O": 19, "Si": 28, "Zr": 7}, "density_g_per_cm3": 3.257, "youngs_modulus_gpa": 135.393, "mean_coordination": 4.1, "mean_bond_length_angstrom": 1.795, "formation_energy_ev_per_atom": -1.673, "static_dielectric_constant": 8.941, "refractive_index": 2.014, "tauc_gap_ev": 3.467, "bulk_modulus_gpa": 98.659, "shear_modulus_gpa": 53.251, "electronic_dielectric_constant": 3.892, "hse06_gap_between_levels_at_gamma_ev": 3.145, "failures": [], "structure_from_the_learned_potential": {"cubic_cell_side_angstrom": 10.61, "positions_angstrom": {"B": [[3.321, 1.242, 2.142], [9.857, 8.61, 8.128], [3.132, 5.384, 7.35], [6.536, 8.506, 7.452], [7.337, 4.157, 0.959]], "N": [[7.824, 1.31, 6.368], [4.023, 6.723, 10.427], [4.369, 1.157, 3.185], [10.531, 6.244, 1.779], [8.219, 9.031, 1.866], [4.218, 4.007, 3.795], [7.184, 0.592, 3.575], [5.069, 2.532, 9.585], [7.291, 4.829, 10.314], [2.709, 4.718, 6.122], [3.645, 2.424, 7.359], [2.163, 2.27, 9.699], [5.655, 2.226, 5.319], [0.854, 2.857, 7.229], [5.947, 3.8, 1.481], [7.518, 0.798, 8.776], [10.351, 5.553, 7.324], [1.927, 0.165, 8.078], [9.271, 9.467, 4.422], [4.125, 9.409, 10.501], [3.343, 4.735, 8.691], [6.933, 5.118, 3.71], [5.904, 1.03, 0.952], [3.535, 6.73, 7.419], [5.81, 7.461, 6.806], [2.378, 0.239, 1.807], [0.376, 3.193, 1.236], [8.395, 6.902, 5.765], [7.386, 9.276, 6.614], [4.405, 6.48, 4.811], [9.628, 7.723, 9.258], [2.042, 4.792, 0.503], [8.803, 3.342, 8.312], [8.48, 3.821, 1.862], [0.279, 7.148, 4.657], [6.465, 4.812, 7.557], [2.692, 1.95, 5.1], [9.681, 0.99, 2.412], [3.446, 2.457, 1.336]], "O": [[8.57, 2.098, 0.188], [9.488, 9.91, 7.977], [8.247, 2.989, 4.498], [10.527, 8.088, 7.013], [6.327, 8.567, 8.829], [5.504, 9.527, 2.483], [0.802, 9.233, 0.058], [1.919, 5.386, 3.589], [0.517, 8.793, 2.511], [3.107, 8.221, 2.123], [6.896, 8.057, 4.046], [1.502, 6.692, 9.301], [5.784, 7.431, 1.494], [10.22, 5.091, 9.924], [1.71, 9.563, 4.304], [9.857, 4.856, 4.004], [5.031, 0.27, 7.808], [10.322, 1.352, 9.144], [3.809, 9.104, 5.923]], "Si": [[1.137, 1.609, 8.447], [10.038, 6.798, 6.122], [2.418, 3.057, 6.34], [3.586, 3.01, 8.916], [0.379, 5.921, 3.438], [2.109, 9.423, 2.663], [8.674, 10.447, 2.975], [2.717, 5.798, 9.96], [5.62, 4.415, 2.982], [7.261, 1.731, 4.852], [8.787, 1.815, 9.274], [8.419, 4.243, 3.491], [4.2, 2.334, 4.382], [8.145, 0.005, 7.349], [8.014, 8.498, 5.181], [3.258, 5.265, 4.543], [5.096, 2.508, 0.686], [5.8, 0.493, 2.566], [0.335, 4.886, 0.806], [2.004, 3.074, 0.645], [6.693, 8.422, 2.444], [10.208, 3.902, 7.572], [10.576, 6.349, 8.923], [4.223, 7.573, 6.093], [7.533, 4.437, 8.782], [0.225, 8.797, 4.18], [9.491, 2.364, 1.537], [4.267, 8.004, 0.925]], "Zr": [[5.976, 2.066, 7.398], [6.557, 5.886, 5.66], [5.212, 6.471, 8.691], [3.279, 0.298, 6.592], [9.929, 8.159, 0.83], [2.314, 10.339, 10.269], [5.722, 10.522, 9.747]]}}, "structure_relaxed_by_dft": {"cubic_cell_side_angstrom": 10.59, "positions_angstrom": {"B": [[3.317, 1.235, 2.12], [9.857, 8.613, 8.114], [3.113, 5.392, 7.333], [6.536, 8.483, 7.462], [7.335, 4.188, 0.943]], "N": [[7.808, 1.324, 6.351], [4.014, 6.697, 10.431], [4.355, 1.141, 3.174], [10.524, 6.236, 1.794], [8.179, 9.001, 1.876], [4.217, 4.009, 3.776], [7.162, 0.581, 3.566], [5.084, 2.554, 9.554], [7.246, 4.881, 10.283], [2.689, 4.725, 6.104], [3.647, 2.437, 7.339], [2.17, 2.255, 9.675], [5.635, 2.217, 5.309], [0.857, 2.847, 7.216], [5.96, 3.793, 1.477], [7.516, 0.78, 8.763], [10.296, 5.535, 7.326], [1.931, 0.163, 8.037], [9.242, 9.447, 4.42], [4.116, 9.375, 10.473], [3.349, 4.741, 8.677], [6.931, 5.142, 3.679], [5.901, 1.012, 0.935], [3.526, 6.734, 7.41], [5.811, 7.434, 6.826], [2.354, 0.252, 1.784], [0.378, 3.164, 1.235], [8.376, 6.891, 5.763], [7.366, 9.264, 6.617], [4.421, 6.465, 4.801], [9.608, 7.728, 9.237], [2.023, 4.768, 0.497], [8.785, 3.318, 8.321], [8.495, 3.862, 1.83], [0.281, 7.142, 4.654], [6.461, 4.773, 7.529], [2.689, 1.957, 5.079], [9.659, 0.959, 2.377], [3.459, 2.451, 1.321]], "O": [[8.527, 2.103, 0.201], [9.495, 9.916, 7.935], [8.21, 2.995, 4.461], [10.527, 8.078, 7.0], [6.339, 8.523, 8.851], [5.478, 9.495, 2.455], [0.828, 9.163, 0.071], [1.924, 5.384, 3.581], [0.49, 8.783, 2.509], [3.076, 8.206, 2.128], [6.856, 8.047, 4.069], [1.496, 6.665, 9.273], [5.744, 7.366, 1.545], [10.175, 5.104, 9.937], [1.694, 9.57, 4.295], [9.843, 4.852, 4.012], [5.031, 0.266, 7.798], [10.319, 1.348, 9.168], [3.838, 9.09, 5.889]], "Si": [[1.135, 1.599, 8.426], [10.02, 6.786, 6.12], [2.411, 3.061, 6.319], [3.588, 3.008, 8.902], [0.386, 5.921, 3.442], [2.082, 9.422, 2.647], [8.643, 10.412, 2.966], [2.706, 5.783, 9.955], [5.605, 4.461, 2.949], [7.242, 1.729, 4.836], [8.775, 1.798, 9.276], [8.404, 4.259, 3.468], [4.194, 2.337, 4.355], [8.136, 0.016, 7.324], [7.99, 8.489, 5.19], [3.262, 5.258, 4.535], [5.11, 2.502, 0.673], [5.783, 0.484, 2.548], [0.319, 4.864, 0.822], [2.002, 3.055, 0.644], [6.661, 8.381, 2.461], [10.167, 3.874, 7.535], [10.54, 6.34, 8.916], [4.24, 7.559, 6.084], [7.535, 4.438, 8.769], [0.217, 8.79, 4.186], [9.466, 2.358, 1.536], [4.25, 7.983, 0.938]], "Zr": [[5.961, 2.084, 7.388], [6.553, 5.867, 5.643], [5.196, 6.416, 8.685], [3.289, 0.294, 6.555], [9.894, 8.125, 0.838], [2.311, 10.292, 10.228], [5.741, 10.463, 9.723]]}}, "notes_on_the_results": {"known_limit": "Over the 6 cells of amorphous Si₇₀Zr₁₈B₁₂ oxynitride with 68% N, 2 of the 29 B atoms have only two neighbours. The learned potential's fast quench often leaves such atoms, so boron's coordination here, and the properties that depend on it, needn't be a real glass's."}, "run_times": ["melt and quench on the learned potential PET-MAD-S 1.6 (with VASP's single points, to correct its pressure), 6 runs (98 to 103 atoms): 6,443 to 6,654 s each on 4 vCPUs (AMD EPYC).", "r²SCAN+rVV10 relaxation in VASP, 6 runs (98 to 103 atoms): 256 to 474 s each on 16 vCPUs (AMD EPYC, Intel Xeon).", "r²SCAN response to a field in VASP, 4 runs (98 to 103 atoms): 1,259 to 1,811 s each on 16 vCPUs (AMD EPYC).", "r²SCAN+rVV10 force constants in VASP, 4 runs (98 to 103 atoms): 451 to 844 s each on 16 vCPUs (AMD EPYC).", "r²SCAN+rVV10 elastic constants in VASP, 6 runs (98 to 103 atoms): 709 to 1,023 s each on 16 vCPUs (AMD EPYC).", "HSE06 levels in VASP, 4 runs (98 to 103 atoms): 119 to 169 s each on 16 vCPUs (AMD EPYC, Intel Xeon).", "r²SCAN optical spectrum in VASP, 4 runs (98 to 103 atoms): 558 to 1,055 s each on 16 vCPUs (AMD EPYC)."]}